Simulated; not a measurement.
{"material": "amorphous SiO₂/largely crystalline HfO₂ with an oxide layer of 50% Bi and 50% Rb", "family": "dipole layers between amorphous silica and largely crystalline hafnia", "design": {"dopant": "Rb", "codopant": "Bi", "share": 50}, "added_cations_1e14_per_cm2": {"Bi": 3.63, "Rb": 3.63}, "method": "Learned potentials made this structure. NEP89 quenched the two films, and PET-MAD relaxed them, and then, with every mass set to 25 u, melted the middle of the stack at 5000 K, held it at 3200 K for 4.5 ps, cooled it to 1400 K in 9 ps and then to 100 K, and relaxed it. r²SCAN at 500 eV (PAW, Γ point, dipole correction) then relaxed it for up to 12 steps, towards 0.12 eV/Å. Atoms tagged 0 stayed where the potentials put them, and those tagged 2 moved as one body. The undoped stacks' and crystalline oxides' values were calculated beforehand in the DFT code, with the same PAW files. A threshold shift is the vacuum step of a blank, which is the same stack with a layer of HfO₂, less this stack's.", "check_against_measurements": "This method missed its check: for six elements, differences between mean shifts were 0.32 V off, where 0.25 was allowed and predicting no change gives 0.44. That supports a large change's direction, and not its size. The other quantities are unchecked. No measured shift was compared for Bi. No measured shift was compared for Rb.", "limits": "There is no silicon channel, gate metal or fixed charge, and the layer was put at the interface by hand. The potentials have no explicit long-range electrostatics. PET-MAD's energies favour large dipoles more than r²SCAN's do, so it probably exaggerates differences between layers. The slab's free faces can set its gap. The melt's height is fixed by an assumed volume for each oxide, which the added thickness mostly repeats.", "note": "This is one small glass. Its step scatters from glass to glass by 0.6 to 1.2 V, depending on the layer, so only the mean of many is a prediction. A state's shares are as the DFT code divides it among the atoms, and another division would give other shares.", "zero_of_the_shifts": "The blank only adds HfO₂ to HfO₂, which should shift nothing, yet its vacuum step lies 0.26 ± 0.05 V from that of the stack with no layer, for an unknown cause. So the zero of these shifts is unsure by about that much, and those from the blank were mostly more negative than the measured ones.", "threshold_shift_of_all_cells_V": {"mean": -1.422, "standard_error": 0.084, "cells": 125, "mean_from_the_stack_with_no_layer": -1.171}, "r2SCAN": {"vacuum_step_hafnia_less_silica_eV": -0.549, "slab_gap_eV": 3.867, "highest_filled_state_shares": {"O": 0.79, "Si": 0.0, "Hf": 0.05, "Rb": 0.0, "Bi": 0.16}, "lowest_empty_state_shares": {"O": 0.46, "Si": 0.0, "Hf": 0.47, "Rb": 0.03, "Bi": 0.04}, "threshold_shift_V": -1.01, "largest_force_left_eV_per_angstrom": 0.113, "dopants": {"Bi": {"effective_coordination_number": 4.12, "oxygen_bond_angstrom": 2.222, "share_of_its_oxygens_on_Si": 0.18, "share_of_its_oxygens_on_Hf": 0.82}, "Rb": {"effective_coordination_number": 5.92, "oxygen_bond_angstrom": 2.963, "share_of_its_oxygens_on_Si": 0.68, "share_of_its_oxygens_on_Hf": 0.4}}, "Si_O_Si_bridges": 45, "oxygens_on_one_Si": 6, "O_O_bonds": 0}, "structure_from_the_learned_potentials": {"cell_angstrom": [10.5, 10.5, 29.0], "elements": "O O Si O O O O Si Si O O Si O O O Si O O Si Si Si O O Si O O O Si O O Si Si O O O O O Si Si O O O Si Si O O Si O O Si O O O O O O O O O Si O Si Si O O O O Si Si O O Si O Hf O Hf O Hf Hf O O Hf Hf O O O O Hf O O O O O O O Hf O Hf O Hf O Hf O O Hf O O Hf O O O Hf O Hf O O O O O Hf O O O Hf O O O O Hf Hf O Hf Hf Hf O O O Hf O O O O O Hf Rb Bi O O O O Bi O O Bi Rb O O Rb Bi Rb", "tags": "0111010001010011100100100000110011000100101011101110101000011010111101111122111211212222112221121111121221112222222211111211121212211212222112221111111111111111", "positions_angstrom": [[2.293, 9.936, 7.058], [7.567, 0.684, 10.04], [4.609, 8.605, 10.688], [2.812, 5.577, 10.545], [10.026, 10.475, 7.264], [9.073, 6.615, 12.732], [7.614, 9.796, 5.955], [3.198, 8.731, 6.464], [0.568, 2.601, 8.531], [3.35, 1.111, 12.305], [9.346, 1.275, 5.167], [2.201, 0.31, 13.154], [1.461, 1.271, 8.539], [9.196, 4.045, 5.298], [5.575, 2.465, 11.58], [6.579, 6.284, 9.673], [7.267, 8.495, 12.141], [6.15, 9.936, 8.11], [1.002, 10.329, 7.958], [6.656, 3.727, 11.62], [3.392, 6.002, 7.34], [3.493, 7.612, 7.617], [6.615, 4.303, 13.108], [0.441, 7.893, 5.664], [5.853, 1.203, 6.149], [0.282, 7.858, 7.305], [1.754, 5.787, 7.407], [6.083, 5.442, 6.606], [4.401, 8.338, 12.295], [5.107, 10.156, 10.341], [0.398, 6.431, 8.116], [9.341, 2.633, 6.087], [6.34, 4.84, 10.442], [3.403, 3.001, 10.399], [2.081, 8.043, 5.392], [0.166, 2.857, 6.989], [4.703, 9.292, 5.982], [2.908, 4.277, 9.572], [6.062, 10.117, 6.494], [10.09, 9.16, 5.082], [3.596, 3.694, 12.944], [6.029, 2.026, 8.609], [3.088, 7.962, 13.209], [9.2, 10.286, 5.858], [0.667, 9.651, 9.419], [1.38, 3.851, 9.157], [0.098, 9.944, 10.916], [9.614, 5.577, 7.52], [9.739, 0.806, 11.229], [3.96, 2.545, 11.864], [9.657, 2.484, 9.328], [6.267, 6.156, 8.049], [2.67, 9.395, 13.862], [4.55, 5.86, 6.139], [1.27, 10.184, 11.983], [10.116, 6.56, 5.152], [7.469, 5.895, 5.832], [5.995, 3.833, 6.61], [8.076, 2.392, 7.067], [6.13, 0.498, 9.327], [1.562, 2.102, 17.903], [9.087, 5.544, 5.943], [8.724, 1.76, 10.42], [3.85, 4.76, 8.31], [8.051, 6.803, 10.175], [1.896, 7.339, 12.19], [5.516, 7.426, 10.097], [2.11, 7.049, 10.584], [6.465, 2.39, 7.092], [8.092, 2.952, 11.324], [0.75, 6.769, 9.672], [8.461, 7.653, 11.574], [6.411, 4.682, 20.322], [8.261, 0.444, 19.786], [4.715, 0.622, 21.908], [8.207, 1.884, 23.487], [4.382, 2.086, 18.406], [1.103, 5.983, 19.719], [1.424, 0.698, 16.323], [6.453, 3.035, 23.916], [3.232, 0.05, 16.458], [4.93, 0.635, 19.802], [9.953, 4.47, 22.385], [4.831, 1.816, 14.696], [4.714, 5.872, 21.902], [9.96, 0.593, 23.861], [1.203, 0.627, 21.904], [4.709, 7.131, 23.484], [8.31, 9.64, 18.161], [10.006, 9.919, 20.335], [9.962, 8.285, 23.914], [8.21, 8.6, 22.101], [4.712, 8.599, 22.096], [6.459, 7.085, 19.395], [7.9, 4.713, 18.203], [4.708, 1.884, 23.487], [6.481, 9.917, 20.368], [4.778, 6.069, 19.751], [5.237, 9.986, 18.149], [6.376, 3.429, 18.48], [4.03, 7.063, 17.146], [1.204, 1.884, 23.486], [2.93, 7.08, 19.796], [1.204, 3.351, 22.094], [1.206, 7.135, 23.481], [2.984, 10.491, 20.154], [1.551, 1.217, 14.324], [5.169, 0.909, 16.431], [6.463, 0.594, 23.859], [4.707, 3.346, 22.092], [2.956, 5.842, 23.846], [9.96, 9.722, 22.388], [8.202, 5.877, 21.904], [2.955, 4.465, 22.382], [8.204, 3.35, 22.096], [1.198, 5.875, 21.901], [6.289, 9.953, 15.738], [3.067, 4.189, 16.188], [4.774, 4.686, 18.301], [10.05, 8.648, 17.448], [1.522, 5.178, 17.943], [2.957, 8.282, 23.912], [2.795, 4.453, 20.138], [0.913, 0.803, 19.727], [9.976, 4.832, 20.289], [6.458, 5.842, 23.86], [8.959, 7.62, 16.074], [6.457, 8.284, 23.918], [2.428, 6.167, 16.111], [6.462, 9.717, 22.39], [8.215, 0.626, 21.905], [2.922, 3.638, 18.172], [8.235, 5.908, 19.716], [6.456, 4.469, 22.386], [6.708, 1.851, 19.672], [9.954, 3.036, 23.914], [2.957, 0.593, 23.854], [8.208, 7.132, 23.488], [2.956, 3.034, 23.912], [1.378, 7.717, 17.027], [9.706, 1.768, 19.386], [1.209, 8.602, 22.09], [9.953, 5.843, 23.856], [2.96, 9.718, 22.387], [6.348, 7.021, 14.084], [10.2, 7.681, 14.284], [9.75, 8.632, 11.255], [3.086, 8.264, 10.117], [6.504, 2.436, 16.78], [3.365, 6.899, 14.371], [4.906, 3.857, 14.615], [0.982, 10.061, 18.188], [10.436, 9.965, 15.926], [6.65, 8.527, 17.298], [9.771, 3.962, 16.538], [9.889, 7.104, 19.05], [0.732, 5.972, 14.944], [0.575, 4.399, 12.538], [3.056, 8.718, 18.132], [6.979, 0.399, 13.186]]}, "structure_after_r2SCAN": {"cell_angstrom": [10.5, 10.5, 29.0], "elements": "O O Si O O O O Si Si O O Si O O O Si O O Si Si Si O O Si O O O Si O O Si Si O O O O O Si Si O O O Si Si O O Si O O Si O O O O O O O O O Si O Si Si O O O O Si Si O O Si O Hf O Hf O Hf Hf O O Hf Hf O O O O Hf O O O O O O O Hf O Hf O Hf O Hf O O Hf O O Hf O O O Hf O Hf O O O O O Hf O O O Hf O O O O Hf Hf O Hf Hf Hf O O O Hf O O O O O Hf Rb Bi O O O O Bi O O Bi Rb O O Rb Bi Rb", "tags": "0111010001010011100100100000110011000100101011101110101000011010111101111122111211212222112221121111121221112222222211111211121212211212222112221111111111111111", "positions_angstrom": [[2.293, 9.936, 7.058], [7.588, 0.675, 10.006], [4.634, 8.599, 10.67], [2.819, 5.581, 10.534], [10.026, 10.475, 7.264], [9.098, 6.537, 12.606], [7.614, 9.796, 5.955], [3.198, 8.731, 6.464], [0.568, 2.601, 8.531], [3.371, 1.147, 12.209], [9.346, 1.275, 5.167], [2.221, 0.351, 13.04], [1.461, 1.271, 8.539], [9.196, 4.045, 5.298], [5.605, 2.481, 11.517], [6.608, 6.291, 9.651], [7.297, 8.446, 12.062], [6.15, 9.936, 8.11], [1.002, 10.329, 7.958], [6.692, 3.731, 11.586], [3.392, 6.002, 7.34], [3.493, 7.612, 7.617], [6.642, 4.317, 13.063], [0.441, 7.893, 5.664], [5.853, 1.203, 6.149], [0.282, 7.858, 7.305], [1.754, 5.787, 7.407], [6.083, 5.442, 6.606], [4.448, 8.338, 12.276], [5.13, 10.153, 10.337], [0.398, 6.431, 8.116], [9.341, 2.633, 6.087], [6.4, 4.844, 10.408], [3.423, 3.005, 10.351], [2.081, 8.043, 5.392], [0.166, 2.857, 6.989], [4.703, 9.292, 5.982], [2.903, 4.284, 9.562], [6.062, 10.117, 6.494], [10.09, 9.16, 5.082], [3.649, 3.754, 12.867], [6.029, 2.026, 8.609], [3.128, 8.014, 13.186], [9.2, 10.286, 5.858], [0.659, 9.62, 9.384], [1.375, 3.854, 9.157], [0.109, 9.928, 10.879], [9.614, 5.577, 7.52], [9.75, 0.782, 11.211], [3.997, 2.583, 11.818], [9.661, 2.478, 9.32], [6.267, 6.156, 8.049], [2.701, 9.463, 13.78], [4.55, 5.86, 6.139], [1.332, 10.182, 11.869], [10.116, 6.56, 5.152], [7.469, 5.895, 5.832], [5.995, 3.833, 6.61], [8.076, 2.392, 7.067], [6.138, 0.502, 9.323], [1.57, 2.076, 17.716], [9.087, 5.544, 5.943], [8.739, 1.745, 10.411], [3.85, 4.76, 8.31], [8.094, 6.824, 10.07], [1.945, 7.352, 12.186], [5.532, 7.414, 10.081], [2.13, 7.056, 10.578], [6.465, 2.39, 7.092], [8.116, 2.933, 11.317], [0.767, 6.774, 9.668], [8.498, 7.615, 11.496], [6.404, 4.715, 20.025], [8.246, 0.458, 19.52], [4.696, 0.665, 21.627], [8.188, 1.927, 23.206], [4.371, 2.045, 18.135], [1.047, 6.037, 19.457], [1.42, 0.669, 16.123], [6.434, 3.078, 23.635], [3.216, 0.071, 16.238], [4.931, 0.648, 19.551], [9.934, 4.513, 22.104], [4.769, 1.817, 14.508], [4.696, 5.915, 21.622], [9.941, 0.636, 23.58], [1.185, 0.67, 21.623], [4.69, 7.174, 23.203], [8.286, 9.647, 17.884], [9.979, 9.948, 20.053], [9.944, 8.328, 23.633], [8.192, 8.643, 21.82], [4.693, 8.642, 21.815], [6.436, 7.111, 19.125], [7.9, 4.745, 17.91], [4.689, 1.927, 23.206], [6.476, 9.93, 20.085], [4.708, 6.093, 19.384], [5.21, 9.954, 17.92], [6.41, 3.443, 18.216], [4.049, 6.934, 17.281], [1.186, 1.928, 23.205], [2.84, 7.152, 19.64], [1.185, 3.394, 21.814], [1.187, 7.178, 23.2], [2.967, 10.485, 19.886], [1.497, 1.28, 14.146], [5.148, 0.895, 16.22], [6.445, 0.637, 23.578], [4.688, 3.389, 21.811], [2.938, 5.885, 23.566], [9.941, 9.765, 22.107], [8.184, 5.92, 21.623], [2.937, 4.508, 22.101], [8.186, 3.393, 21.816], [1.18, 5.918, 21.62], [6.268, 9.95, 15.524], [3.056, 4.181, 15.991], [4.786, 4.607, 18.021], [10.019, 8.627, 17.254], [1.489, 5.111, 17.738], [2.938, 8.325, 23.632], [2.849, 4.499, 19.871], [0.879, 0.84, 19.465], [9.951, 4.858, 20.009], [6.439, 5.885, 23.579], [8.974, 7.578, 15.878], [6.438, 8.327, 23.637], [2.406, 6.142, 16.017], [6.444, 9.76, 22.109], [8.196, 0.67, 21.625], [2.934, 3.608, 17.969], [8.185, 5.916, 19.464], [6.437, 4.512, 22.106], [6.696, 1.859, 19.405], [9.936, 3.079, 23.633], [2.938, 0.636, 23.574], [8.19, 7.175, 23.207], [2.937, 3.077, 23.631], [1.363, 7.64, 16.987], [9.669, 1.784, 19.061], [1.19, 8.645, 21.809], [9.935, 5.886, 23.576], [2.941, 9.761, 22.106], [6.432, 6.976, 14.014], [10.236, 7.644, 14.126], [9.791, 8.61, 11.246], [3.11, 8.266, 10.101], [6.484, 2.456, 16.501], [3.413, 7.003, 14.395], [4.951, 3.854, 14.572], [0.942, 10.067, 17.949], [10.537, 9.823, 15.654], [6.607, 8.51, 17.102], [9.812, 3.823, 16.401], [9.832, 7.14, 18.837], [0.781, 5.943, 14.826], [0.656, 4.26, 12.532], [3.011, 8.73, 18.034], [6.913, 0.354, 13.03]]}, "run_times": ["melt and quench of 2 cells with the learned potential PET-MAD, 64 runs (160 atoms): 1,852 to 6,949 s each on 4 vCPUs (AMD EPYC, Intel Xeon).", "r²SCAN relaxation, 125 runs (160 atoms): 99 to 931 s each on 16 vCPUs (AMD EPYC, Intel Xeon).", "HSE06 single point, 3 runs (160 atoms): 389 to 431 s each on 16 vCPUs (AMD EPYC)."]}